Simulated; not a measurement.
{"formula": "Sr3AsN", "space_group": "Pm-3m", "property": "phonon spectrum", "method": {"name": "harmonic phonons by finite displacements in r²SCAN+rVV10", "program": "Our DFT code for the forces and phonopy 4.13 for the interpolation, with our own scripts for the force constants and sums", "known_error": "In our tests of r²SCAN, 11 of 136 crystals with a measured structure had an imaginary mode, and in 7 crystals whose lowest mode was at 20i to 73i cm⁻¹, VASP's lay within 9 cm⁻¹ of it."}, "notes": ["The force constants are from frozen waves at 6 distinct wavevectors, on a superlattice that is at least 17 Å across.", "The LO–TO splitting is from Born charges and ε∞ found by perturbation theory in our DFT code with r²SCAN.", "The optical frequencies at Γ are without the shift of the longitudinal modes.", "The zone's boundary is listed only where a wave doubles the cell.", "The dispersion's lines are in the reciprocal axes of the conventional cell, and run from Γ up to the wave that doubles the primitive cell. A point with * is interpolated, which is least sure for the lowest branches, and can make a real mode imaginary. At ζ = 0 the longitudinal modes have their shift for that direction.", "A negative frequency is an imaginary one."], "caution": "Some of these results are doubtful; see the notes after them.", "structure": {"cell": {"a": 5.065}, "sites": [["Sr", "3c", 0, 0.5, 0.5], ["As", "1a", 0, 0, 0], ["N", "1b", 0.5, 0.5, 0.5]], "relaxed_in": "r²SCAN+rVV10", "starting_structure": "a calculated one from the Materials Project"}, "values": {"has_imaginary_modes": true, "most_imaginary_frequency_cm-1": -49, "most_imaginary_at": "M", "highest_frequency_cm-1": 455, "optical_frequencies_at_gamma_cm-1": [56, 56, 56, 68, 68, 68, 171, 171, 171, 281, 281, 281], "highest_longitudinal_frequency_at_gamma_cm-1": 391, "frequencies_at_zone_boundary_cm-1": {"M": [-49, 71, 71, 78, 78, 82, 105, 105, 141, 147, 149, 228, 312, 421, 421], "R": [-47, -47, -47, 86, 86, 86, 132, 132, 132, 141, 141, 245, 437, 437, 437], "X": [44, 44, 67, 76, 76, 81, 81, 109, 122, 161, 161, 195, 302, 302, 455]}, "dispersion_cm-1": {"(ζ, 0, 0)": {"ζ = 0": [0, 0, 0, 56, 56, 56, 68, 68, 115, 171, 171, 173, 281, 281, 391], "ζ = 1/8*": [23, 23, 42, 58, 58, 58, 70, 70, 120, 170, 170, 176, 284, 284, 402], "ζ = 1/4*": [37, 37, 62, 66, 66, 74, 74, 75, 126, 166, 166, 184, 291, 291, 425], "ζ = 3/8*": [43, 43, 66, 76, 76, 76, 76, 98, 125, 163, 163, 192, 298, 298, 447], "ζ = 1/2": [44, 44, 67, 76, 76, 81, 81, 109, 122, 161, 161, 195, 302, 302, 455]}, "(ζ, ζ, 0)": {"ζ = 0": [0, 0, 0, 56, 56, 56, 68, 68, 115, 171, 171, 173, 281, 281, 391], "ζ = 1/8*": [32, 34, 49, 55, 60, 69, 71, 72, 118, 168, 170, 180, 286, 305, 398], "ζ = 1/4": [28, 56, 64, 65, 68, 76, 83, 99, 128, 161, 162, 197, 300, 359, 412], "ζ = 3/8*": [-35, 69, 70, 71, 76, 80, 98, 105, 143, 148, 152, 218, 310, 404, 420], "ζ = 1/2": [-49, 71, 71, 78, 78, 82, 105, 105, 141, 147, 149, 228, 312, 421, 421]}, "(ζ, ζ, ζ)": {"ζ = 0": [0, 0, 0, 56, 56, 56, 68, 68, 115, 171, 171, 173, 281, 281, 391], "ζ = 1/8*": [34, 34, 50, 63, 70, 70, 74, 74, 117, 168, 168, 183, 308, 308, 395], "ζ = 1/4*": [27, 28, 28, 82, 82, 88, 103, 103, 129, 157, 157, 206, 368, 368, 406], "ζ = 3/8*": [-36, -32, -32, 85, 85, 88, 125, 125, 134, 145, 145, 233, 418, 418, 424], "ζ = 1/2": [-47, -47, -47, 86, 86, 86, 132, 132, 132, 141, 141, 245, 437, 437, 437]}}, "density_of_states": {"bin_width_cm-1": 25, "percent_of_modes": [2, 8, 11, 20, 9, 9, 10, 2, 3, 1, 0, 1, 4, 2, 2, 2, 5, 4, 0], "percent_imaginary": 4.3}, "mean_frequency_cm-1": null, "zero_point_energy_meV_per_atom": null, "vibrational_entropy_J_per_K_mol_atoms": null, "isochoric_heat_capacity_J_per_K_mol_atoms": null}, "ground_state": {"method": "r²SCAN+rVV10", "program": "our DFT code", "energy_above_hull_meV_per_atom": 27, "magnetic_order": "none"}, "notes_on_the_results": {"notes": ["There are imaginary modes at 3 of the 6 wavevectors that were calculated. The lowest calculated mode is 49i cm⁻¹ at M. It has 100% of its kinetic energy on Sr. Sr moves furthest. So the crystal would distort at 0 K, unless zero-point motion prevents it. Heat can make such a structure stable, which harmonic phonons can't show.", "The sums over the modes don't count as values, since they need every mode to be real. With every imaginary mode, which is 4.3% of all, taken as a real one of the same size, the sums over the zone give a mean frequency of 156 cm⁻¹, a zero-point energy of 29.0 meV per atom, and at 298 K an entropy of 40.4 and a heat capacity of 23.3 J/(K·mol of atoms). The lowest gap in the spectrum runs from 245 to 281 cm⁻¹.", "The remaining notes are on the crystal's structure and ground state.", "The crystal lies 27 meV per atom above another structure of this formula, one built by analogy with a form of Ca₃AsN, in space group Pnma.", "At its size, the gap in r²SCAN+rVV10 is typically 20 to 40% too narrow, by our tests, and can be under half the real one."]}, "run_times": {"this_property": ["Our DFT code, r²SCAN+rVV10 single point (5 atoms, 8×8×8 k-mesh): 10 s on 4 vCPUs (Intel Xeon).", "Our DFT code, r²SCAN+rVV10 single point, 15 runs: from 10 s (10 atoms, 256 k-points) to 64 s (20 atoms, 128 k-points) on 16 vCPUs, summing to 8.0 min.", "Our DFT code, r²SCAN DFPT permittivity and Born charges with their ground state (5 atoms, 500 k-points, further k-points of its own for the field's response): 7 s on 16 vCPUs (AMD EPYC).", "phonopy, phonon spectrum and thermal properties from given force constants (5 atoms): 1 s on 4 vCPUs (AMD EPYC).", "phonopy, phonon density of states from given force constants (5 atoms): 1 s on 4 vCPUs (AMD EPYC).", "phonopy, phonon dispersion from given force constants (5 atoms): 1 s on 4 vCPUs (AMD EPYC).", "Together these used 2.2 vCPU-hours."]}}